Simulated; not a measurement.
{"formula": "MgMo3Se4", "space_group": "P-1", "property": "electric field gradients and quadrupole couplings", "method": {"name": "r²SCAN", "program": "dft", "known_error": "In our tests on 74 crystals, 83 quadrupole couplings of various elements lay typically 10% from the measured ones, and within 25% four times in five, though small ones can be far off."}, "notes": ["The gradients are for atoms at rest. Vzz is the tensor's principal value of largest size. A coupling is the size of eQVzz/h, for the isotope's tabulated quadrupole moment Q (Stone, IAEA, INDC(NDS)-0833, 2021). A site's number counts its element's sites in the structure's order.", "The remaining notes are on the crystal's structure and ground state.", "The gap in r²SCAN is typically 20 to 30% too narrow, by our tests."], "caution": "Some of these results are doubtful; see the notes after them.", "structure": {"cell": {"a": 6.933, "b": 7.013, "c": 6.989, "alpha": 83.28, "beta": 91.98, "gamma": 82.85}, "sites": [["Mg", "1a", 0, 0, 0], ["Mg", "1f", 0.5, 0, 0.5], ["Mo", "2i", 0.043, 0.7526, 0.4156], ["Mo", "2i", 0.0779, 0.5317, 0.7541], ["Mo", "2i", 0.2551, 0.4176, 0.4508], ["Se", "2i", 0.1447, 0.1236, 0.2962], ["Se", "2i", 0.2168, 0.632, 0.1136], ["Se", "2i", 0.2872, 0.1921, 0.786], ["Se", "2i", 0.37, 0.6906, 0.6315]], "relaxed_in": "r²SCAN", "starting_structure": "a calculated one from the Alexandria database"}, "values": {"sites": {"Mg1": {"Vzz_1e21_V_per_m2": 1.52, "asymmetry": 0.94, "Vzz_axis": "at 90° to its shortest bond (to Se)", "isotope": "25Mg", "quadrupole_coupling_size_MHz": 7.31, "highest_NQR_line_MHz": 1.95}, "Mg2": {"Vzz_1e21_V_per_m2": -1.78, "asymmetry": 0.73, "Vzz_axis": "towards a neighbouring Se", "isotope": "25Mg", "quadrupole_coupling_size_MHz": 8.56, "highest_NQR_line_MHz": 2.36}, "Mo1": {"Vzz_1e21_V_per_m2": 3.45, "asymmetry": 0.8, "isotope": "95Mo", "quadrupole_coupling_size_MHz": 1.84, "highest_NQR_line_MHz": 0.502}, "Mo2": {"Vzz_1e21_V_per_m2": -3.21, "asymmetry": 0.57, "isotope": "95Mo", "quadrupole_coupling_size_MHz": 1.71, "highest_NQR_line_MHz": 0.485}, "Mo3": {"Vzz_1e21_V_per_m2": -2.06, "asymmetry": 0.94, "isotope": "95Mo", "quadrupole_coupling_size_MHz": 1.1, "highest_NQR_line_MHz": 0.293}, "Se1": {"Vzz_1e21_V_per_m2": 9.14, "asymmetry": 0.41}, "Se2": {"Vzz_1e21_V_per_m2": 8.35, "asymmetry": 0.75}, "Se3": {"Vzz_1e21_V_per_m2": -6.3, "asymmetry": 0.47}, "Se4": {"Vzz_1e21_V_per_m2": 10.5, "asymmetry": 0.48}}}, "ground_state": {"method": "r²SCAN", "program": "dft", "energy_above_hull_meV_per_atom": 0, "magnetic_order": "none"}, "notes_on_the_results": {"notes": ["Where the asymmetry is near 1, Vzz's sign and axis say little.", "The remaining notes are on the crystal's structure and ground state.", "The crystal's relaxation began in space group P-1 with 32 atoms in the primitive cell, and ended within 0.03 Å of a smaller cell in that group."]}, "run_times": {"this_property": ["r²SCAN single point with electric field gradients (16 atoms, 120 k-points): 25 s on 16 vCPUs (Intel Xeon)."]}}